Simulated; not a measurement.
{"formula": "In2SnBr6", "space_group": "R3", "property": "spin–orbit splittings at the band edges", "method": {"name": "r²SCAN with spin–orbit coupling", "program": "dft", "known_error": "In our tests on 11 semiconductors with no atom heavier than tellurium, r²SCAN's split-off energies were typically 5% under the measured ones (in Carrier and Wei, arXiv:cond-mat/0403409), while its gaps are usually too narrow, and its spin splittings have had only one test against measurement (Sakano et al., arXiv:1205.3005)."}, "notes": ["The bands, and so the gap, were made self-consistent with spin–orbit coupling, with no atom moved.", "Coordinates of k are in the reciprocal axes of the conventional cell.", "The remaining notes are on the crystal's structure and ground state.", "The gap of a halide in r²SCAN+rVV10 is typically 25 to 35% too narrow, by our tests."], "structure": {"cell": {"a": 7.441, "c": 18.257}, "sites": [["In", "3a", 0, 0, 0], ["In", "3a", 0, 0, 0.2746], ["Sn", "3a", 0, 0, 0.4766], ["Br", "9b", 0.0155, 0.4445, 0.039], ["Br", "9b", 0.0831, 0.7504, 0.8666]], "relaxed_in": "r²SCAN+rVV10", "starting_structure": "a calculated one from the Alexandria database"}, "values": {"r²SCAN_gap_without_the_coupling_eV": 2.19, "r²SCAN_gap_with_the_coupling_eV": 2.18, "valence_top_at": "near k = (0.04, 0.19, 1.48)", "conduction_bottom_at": "Γ", "valence_spin_splitting_meV": 21, "conduction_spin_splitting_meV": 0, "conduction_spin_splitting_coefficient_α_eV_Å": "under 0.05"}, "ground_state": {"method": "r²SCAN+rVV10", "program": "dft", "energy_above_hull_meV_per_atom": 30, "magnetic_order": "none"}, "notes_on_the_results": {"notes": ["Without the coupling, neither edge is a threefold level that lies clear of the other bands, so no split-off energy is given.", "Spins at the valence edge: the band's two branches lie 21 meV apart. The edge is a valley away from the k-points at which time reversal makes them meet, so it has no linear coefficient. Of such points the band comes nearest to the edge at the zone-boundary point k = (0, 0, 1.5), 31 meV lower, near which its branches part by 2αk, with α of 0.08 eV Å across [0 0 1] and next to nothing along it.", "Spins at the conduction edge: the band's two branches lie within 1 meV of each other. Near Γ they have no splitting that is linear in k, or one with a coefficient under 0.05 eV Å. The fit gives about 0.046, which is too small to be resolved here."]}, "run_times": {"this_property": ["r²SCAN single point, 2 runs (9 atoms): 6 s (5×5×5 k-mesh) and 8 s (3×3×3 k-mesh) on 4 vCPUs.", "r²SCAN single point with band energies, 3 runs (9 atoms, 3×3×3 k-mesh): from 6 s (bands at 18 k-points) to 17 s (bands at 41 k-points) on 4 vCPUs, summing to 36 s.", "r²SCAN+SOC single point with band energies (9 atoms, 3×3×3 k-mesh, with a search for the band edges over many further k-points): 36 s on 16 vCPUs (Intel Xeon).", "Together these used 13 vCPU-minutes."]}}